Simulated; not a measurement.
{"formula": "Sc2Mn2GeSiC", "space_group": "Cm", "property": "magnetic ground state among collinear orders", "method": {"name": "r²SCAN", "program": "dft", "known_error": "On metals of V to Ni other than oxides and halides in our tests, it told rightly whether a magnet has a net moment or is an antiferromagnet in 82 of 96, made strong magnets' net moments 14% too large on average, and gave moments to 13 of 22 that have no magnetic order. Its competing phases and elements may have used any of our builds. Put on one zero, their energies agreed within 0.13 meV per atom in nine of ten, but about one magnetic run in fifty ended in another state."}, "notes": ["The moments are spins alone, and a site's is that within a sphere whose radius is about 0.4 of its atom's shortest bond.", "A label such as Mn1 counts that element's sites, in the structure's order.", "The polarisation is averaged over about 0.1 eV.", "Moments that are too large can reverse the polarisation's sign, as they do in iron.", "In our tests r²SCAN made most magnetic metals' net moments too large, a few by over half. A weak moment can be several times too large, and even a large one may not be real."], "caution": "Some of these results are doubtful; see the notes after them.", "structure": {"cell": {"a": 10.533, "b": 3.614, "c": 6.738, "beta": 125.88}, "sites": [["Sc", "2a", 0, 0, 0], ["Sc", "2a", 0.1285, 0, 0.5582], ["Mn", "2a", 0.361, 0, 0.1905], ["Mn", "2a", 0.7627, 0, 0.3547], ["Ge", "2a", 0.4268, 0, 0.6178], ["Si", "2a", 0.7077, 0, 0.9451], ["C", "2a", 0.5618, 0, 0.2762]], "relaxed_in": "r²SCAN", "starting_structure": "a calculated one from the Open Quantum Materials Database"}, "values": {"magnetic_order": "ferrimagnetic", "kind_of_order_is_decided_in_this_method": true, "net_moment_μB_per_formula_unit": 0.32, "magnetisation_T": 0.035, "site_moments_μB": {"Mn1": -2.06, "Mn2": 2.35, "Ge": -0.03, "Si": 0.03}, "spin_polarisation_at_fermi_level_percent": 14, "list_of_orders": [{"order": "the ground state's order (spins opposed in all of the Mn1–Mn2 pairs at 2.63 Å, all at 3.69 Å and all at 5.40 Å)", "energy_meV_per_magnetic_atom": -105}, {"order": "spins opposed in none of the Mn1–Mn2 pairs at 2.63 Å, none at 3.69 Å and all at 5.40 Å (1.5 to 2.0 μB on Mn)", "energy_meV_per_magnetic_atom": -53}, {"order": "spins opposed in none of the Mn1–Mn2 pairs at 2.63 Å, all at 3.69 Å and none at 5.40 Å", "energy_meV_per_magnetic_atom": -22}, {"order": "spins opposed in half of the Mn1–Mn2 pairs at 2.63 Å, all at 3.69 Å and half at 5.40 Å", "energy_meV_per_magnetic_atom": -10.3}, {"order": "parallel spins (1.0 to 2.1 μB on Mn)", "energy_meV_per_magnetic_atom": 0}]}, "ground_state": {"method": "r²SCAN", "program": "dft", "energy_above_hull_meV_per_atom": 24}, "notes_on_the_results": {"notes": ["By their coarse meshes of k-points, the list's energies can be several meV off.", "Spins are opposed in all of the Mn1–Mn2 pairs at 2.63 Å and in none of the Mn1–Mn1 pairs at 3.61 Å.", "This is the lowest state found from 25 collinear starts. The list's distances and energies, per Mn, are from rougher runs with fewer k-points, on one structure close to the final one. With the two compared states relaxed and with the full k-points, this state lies 65 meV per Mn below parallel spins. The list leaves out further states, from +13.3 up."]}}